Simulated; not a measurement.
{"step": "AlI3* → AlI2* + I*", "covered_by": "CH3*, 12 in the cell, or 8.8 a nm²", "face": "γ-TiAl(110)", "about": "Part of a network of reactions for the thermal atomic layer deposition of TiAl on itself. The slab was cut from the crystal at rev-vdW-DF2's lattice (a = 2.808, c = 4.064 Å), and is 8.4 Å thick, with its lowest 57% of atoms held and Al outermost. Its indices are those of the usual four-atom cell, whose a is √2 times that one. In rev-vdW-DF2 it had the lowest surface energy, by only 1 to 3%, of 8 endings of 5 low-index faces that aren't polar, each in its smallest cell, at chemical potentials midway between those of the film's equilibria with its two neighbouring solids. In rev-vdW-DF2's tests of this slab with Cl, CO and an adatom, a finer k-mesh than the energies' moved an energy of adsorption by up to 0.02 eV (1.3%), a wider cell (where the site was the same) by 0.02 eV (1.4%), and more held layers by 0.09 eV (6.0%), where the percentages are of those energies' mean size. The film is taken to be this form of the crystal, though it may grow in another, or be amorphous. The clean slab has no moment in rev-vdW-DF2, but r²SCAN+rVV10 has a magnetic state that is 5 meV an atom lower, which isn't used.", "method": "Plane-wave PAW DFT in our DFT code. rev-vdW-DF2 made the structures and vibrations, from starts that learned potentials proposed, and r²SCAN+rVV10, optB88-vdW and RPBE are single points on those structures. optB88-vdW is close kin to rev-vdW-DF2, so their agreement shows little. RPBE has no dispersion, so it binds large fragments too weakly, to the slab and to each other. A star marks what is adsorbed. Energies are electronic, with no zero-point energy unless they say so. PET-MAD ran with D3 dispersion. The slab is Al48Ti36, with its lowest 48 atoms held, in a cell of 1.37 nm² by 25 Å, with a dipole correction. Its k-mesh is 2×2 shifted for structures and 3×3 for energies, which are extrapolated from a Gaussian smearing of 0.2 eV. Each energy had a search for lower electronic states. rev-vdW-DF2's also tested for a magnet, and the other methods have spin only where it found one. In a bond or a structure the slab's atoms are marked (s) and the layer's (l), and z is from the slab's highest atom under the layer alone. Atoms count as bonded within 1.22 times the sum of their covalent radii plus 0.1 Å, and hollows of different stacking aren't told apart. Wavenumbers are with the slab held still, so by the reduced mass the stretch of a bond to one of its atoms is too low, by up to about half where that atom is much the lighter. The layer is held still too, so the stretch of a heavy atom's bond to one of its light atoms can be several times too low. The layer's copies are spectators, and whatever the equation names is added to them. Every structure has that same count, which stay whole on the slab but are arranged anew, and its energy is taken against the layer alone, as its own search arranged it, which needn't be the lowest way. What is added can squeeze the spectators into the rest of a small cell, which can cost more than on a wide face at this coverage. Only a metal atom that is added, bare or in a complex, may bond to spectators, and not if one of its ligands is their like. Any other bond to one counts as another species, and so as another step. Whether such a layer would form, or last at a process's temperature, isn't tested here. Each reactant and product is at its lowest found, in a cell of its own with the whole layer. But AlI3* was sought by landing the free molecule, so a lower form may lie behind a barrier. A path may pass through such a form, and the values still count from the given one.", "the_layer_alone_in_rev-vdW-DF2": {"copies_by_their_bonds": {"C to 1 Al": 10, "C to 1 Al and 2 Ti; H to 1 Ti (×2)": 2}, "it_rebuilds_the_face": "It moves atoms of the slab by up to about 1.5 Å."}, "search": "The learned potential PET-MAD began 18 scans and 40 guesses with the bonds half made, tried tops in 64 further arrangements of the spectators, and refined the lowest. DFT tried 2 of its lowest paths, and a lower one may exist. Moves between sites, of the spectators too, are taken to be faster than the step.", "known_errors": ["Against 15 barriers of small molecules on Ru, Rh, Ir and NiAl, derived from measurements (three are those of functionals that match molecular beams, one of them RPBE), the mean absolute error was 0.41 eV (46% of the mean size) in rev-vdW-DF2, 0.50 (55%) in r²SCAN+rVV10, 0.35 (39%) in optB88-vdW and 0.16 (18%) in RPBE. On average rev-vdW-DF2 put the 7 from the gas 0.56 eV (77%) too low, the 5 splittings on the surface 0.29 eV (31%) too low and the 3 recombinations 0.28 eV (22%) too high. In rev-vdW-DF2, 29 differences between them of over 0.2 eV (0.87 on average) were 58% off, and 86% had the right sign. So rev-vdW-DF2 missed our pass mark (0.2 eV and 25%, with differences under 50% off and 85% right in sign). RPBE met it. Trends between faces are barely tested. No measured case had a halogen, a precursor or a large ligand, or was on Mo or a silicide.", "In all 26 whole reactions that were checked against tabulated enthalpies (of metal halides, carbonyls and RuO₄), all four methods put the way from the gaseous precursor to the film too far uphill, by a mean 1.6 to 1.9 eV a molecule (47% to 57% of the mean size). Their spread doesn't show this error, and how it's shared among the steps is unknown.", "That check is of clean faces. Among spectators only two values were checked, water's binding among O on Ru and CO's barrier to burning among O on Rh (with 0.44 of a layer, against the measured 0.5), and the mean absolute error was 0.18 eV (20% of the mean size) in rev-vdW-DF2, 0.33 (37%) in r²SCAN+rVV10, 0.18 (21%) in optB88-vdW and 0.27 (30%) in RPBE. These are too few for a pass.", "A lower arrangement may exist. A fragment that is no step's reactant has seldom had such a start.", "Of 161 random states and tops on covered faces, a search twice as long from another seed found one lower by over 0.1 eV for 29 (18%), by 1.12 eV at most, and only a higher one for 25. It found one for 1 of the 2 that had none.", "In 14 random cases with no spin in the narrower cells, VASP's r²SCAN+rVV10 gave the saddles' heights over their two ends within 0.008 eV of this program's on average (1.0% of their mean size), and 0.04 eV at worst."], "outcome": "The top is a saddle that was converged on DFT's forces, with a negative curvature along its mode. DFT relaxations from its two sides gave the structures before and after it. Those could stop at 0.05 eV/Å, so either may be a shelf and no true minimum.", "top_above_the_reactants_eV": {"covered": {"rev-vdW-DF2": 0.58, "r²SCAN+rVV10": 0.56, "optB88-vdW": 0.81, "RPBE": 1.17, "range": "0.61 eV, 78% of their mean size (0.25 eV without RPBE)"}}, "top_above_the_free_molecule_eV": {"covered": {"r²SCAN+rVV10": -0.53, "optB88-vdW": -0.03, "RPBE": 2.54, "signs": "differ, but only by RPBE's"}, "clean": {"rev-vdW-DF2": -2.3, "r²SCAN+rVV10": -2.41, "optB88-vdW": -2.27, "RPBE": -1.31}}, "rise_of_the_top_from_the_clean_face_eV": {"rev-vdW-DF2": 2.0, "r²SCAN+rVV10": 1.87, "optB88-vdW": 2.24, "RPBE": 3.84, "range": "1.97 eV, 79% of their mean size (0.37 eV without RPBE)", "signs": "agree"}, "entrance": "PET-MAD pressed the molecule through the layer onto the slab and lifted it off in several ways, and DFT relaxed only the highest point of the lowest one or two, with the height of its centre held and springs that keep its bonds from stretching far, which can raise it. A point whose layer then moved by over 0.8 Å is passed over, so the easiest way in may be lower. It lay 5.3 Å from the slab, and at -0.32 eV against the free molecule in rev-vdW-DF2. So no clear barrier over the gas was seen, but the potential may hide one further in. The layer moved by up to 0.4 Å in that relaxation, so a point further in may lie higher.", "rates": {"about": "By transition-state theory, at kT/h over the highest in free energy of the top and the two sides, with no tunnelling, diffusion or count of equivalent paths. Where two fragments meet, a constant is per site, and is to be multiplied by both coverages. The adsorbate's atoms vibrate harmonically on a rigid slab, with imaginary modes and those under 50 cm⁻¹ raised to that, which understates the entropy of what is loosely bound. They leave out the layer's own vibrations and the entropy of its arrangements. The products apart have no energy here, so no rise to them is counted.", "°C": [200, 300, 400], "forward": {"rev-vdW-DF2_zero_point_change_to_the_top_eV": -0.01, "rev-vdW-DF2_prefactor_over_the_top_at_300_°C_per_s": "5.9e+11", "log10_rate_constant_per_s": {"rev-vdW-DF2": [5.7, 6.7, 7.5], "r²SCAN+rVV10": [5.9, 6.9, 7.7], "optB88-vdW": [3.2, 4.7, 5.7], "RPBE": [-0.6, 1.6, 3.1], "range": [6.5, 5.3, 4.6], "range_without_RPBE": [2.7, 2.2, 2.0]}}, "from_the_gas": {"about": "Of an ideal gas that is trapped at every collision, and then either leaves or takes this step, on 15 sites a nm². It assumes a free way to where the path begins, which may be a ready hole in the layer, so the real chance may be orders of magnitude lower.", "collisions_per_site_and_s_at_10_Pa": [4000.0, 3600.0, 3400.0], "log10_chance_per_collision_if_the_way_in_is_free": {"rev-vdW-DF2": [-3.0, -3.4, -3.6], "r²SCAN+rVV10": [-0.7, -1.5, -2.0], "optB88-vdW": [-6.0, -5.8, -5.7], "RPBE": [-33.3, -28.4, -24.9], "range": [32.6, 26.9, 22.9], "range_without_RPBE": [5.3, 4.3, 3.7]}}}, "in_rev-vdW-DF2": {"apart": {"AlI3*": "Al to 1 Al; I to 1 Al"}, "along_the_path": {"before": {"eV_against_the_top_on_the_structures_mesh": -0.01, "parting_Al1–I4_Å": 3.01, "bonded": "Al to 4 Al and 1 Ti; I to 1 Al (×2)"}, "top": {"eV_against_the_top_on_the_structures_mesh": 0.0, "parting_Al1–I4_Å": 3.19, "bonded": "Al to 4 Al and 1 Ti; I to 1 Al (×2)"}, "after": {"eV_against_the_top_on_the_structures_mesh": -0.13, "parting_Al1–I4_Å": 3.63, "bonded": "Al to 4 Al and 1 Ti; I to 1 Al; I to 2 Al"}}, "at_the_top": {"bonds_to_the_slab_Å": {"Al1–Ti(s)": [2.75], "Al1–Al(s)": [2.81, 2.84, 2.88, 2.92], "I3–Al(s)": [3.16], "I4–Al(s)": [2.7]}, "own_bonds_Å": {"Al1–I2": 2.6, "Al1–I3": 2.67, "Al1–I4": 3.19}, "bader_charge_e": -0.95, "bader_charges_e": {"Al1": 0.95, "I2": -0.64, "I3": -0.63, "I4": -0.64}, "work_function_eV": {"the_layer_alone": 4.75, "with_it": 4.88}, "wavenumbers_cm-1": "46 56 59 70 74 85 93 102 111 144 265 316", "to_the_nearest_spectators_Å": ["I3–H(l) 2.67", "I2–H(l) 2.74", "I4–H(l) 2.82"], "structure_Å": "Al1 0.00 0.00 0.81; I2 1.25 1.32 2.67; I3 -1.05 -1.92 2.34; I4 -2.70 1.32 1.88; Ti(s) 0.04 -0.06 -1.94; Al(s) 2.13 -1.47 -0.55; Al(s) -1.78 -1.55 -0.71; Al(s) 1.91 1.41 -0.82; Al(s) -1.93 1.44 -0.71; H(l) 0.92 -3.54 1.51; H(l) -0.53 3.39 2.40; H(l) -5.22 2.57 2.13"}}, "notes": ["The clean face's top is no saddle.", "In RPBE the reactant lies above the free molecule at this structure, so barriers and rates from that state mean little there."], "doubts": ["Some of these results are doubtful; see the notes after them."], "notes_on_the_results": {"doubts": ["AlI3*, with the layer, moves an atom of the slab by about 1.97 Å, so it doesn't simply lie on the face as that was cut.", "In rev-vdW-DF2 1 of 6 starts of AlI3* didn't stay as they were. The lowest of those moved an atom of the surface by 2.3 Å, 0.08 eV above the given state.", "On PET-MAD 13 of 112 starts of AlI3* broke up, so it may split where it reaches the slab, as most of those starts put it in a ready hole in the layer. Its state is only the lowest that stayed whole.", "On a rigid slab the saddle has no imaginary mode, so its lowest one is left out of the rates.", "The top, with the layer, moves an atom of the slab by about 1.59 Å, so it doesn't simply lie on the face as that was cut.", "The layer itself may not last. In rev-vdW-DF2 a structure of it in which one of the slab's atoms left its site lay 0.18 eV lower, and was set aside."]}, "run_times": ["a search for a fragment's layers with the learned potential PET-MAD (172 atoms): 9,040 s on 16 vCPUs (AMD EPYC).", "anneals by molecular dynamics, and relaxations with a learned potential, and not DFT (132 atoms): 129 s on one shared H100.", "relaxations with a learned potential, and not DFT (132 atoms): 3 s on one shared H100.", "rev-vdW-DF2 relaxation of a slab in our DFT code, 5 runs (132 atoms): 113 to 417 s each on 16 vCPUs (AMD EPYC, Intel Xeon).", "rev-vdW-DF2 single point on a slab in our DFT code, with a search for lower electronic states, 3 runs (132 to 136 atoms): 98 to 1,242 s each on 16 vCPUs (AMD EPYC, Intel Xeon).", "a search for a fragment's poses with the learned potential PET-MAD (88 atoms): 600 s on 16 vCPUs (AMD EPYC).", "a search for a step's saddles with the learned potential PET-MAD, 2 runs (88 to 136 atoms): 906 to 2,255 s each on 16 vCPUs (Intel Xeon).", "a search for a fragment's poses among spectators with the learned potential PET-MAD (136 atoms): 3,923 s on 16 vCPUs (Intel Xeon).", "rev-vdW-DF2 search for a saddle and its ends in our DFT code, with the learned potential PET-MAD choosing the steps (136 atoms): 1,272 s on 16 vCPUs (AMD EPYC).", "r²SCAN+rVV10 single point on a slab in our DFT code, with a search for lower electronic states, 2 runs (132 to 136 atoms): 311 to 574 s each on 16 vCPUs (AMD EPYC, Intel Xeon).", "optB88-vdW single point on a slab in our DFT code, with a search for lower electronic states, 2 runs (132 to 136 atoms): 72 to 147 s each on 16 vCPUs (AMD EPYC, Intel Xeon).", "RPBE single point on a slab in our DFT code, with a search for lower electronic states, 2 runs (132 to 136 atoms): 54 to 154 s each on 16 vCPUs (AMD EPYC, Intel Xeon).", "rev-vdW-DF2 force constants of an adsorbate by finite differences in our DFT code (136 atoms): 525 s on 16 vCPUs (Intel Xeon)."]}